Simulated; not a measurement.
{"formula": "HfZr2Co2", "space_group": "P4/mbm", "property": "magnetic ordering temperature, exchange couplings and magnons", "method": {"name": "r²SCAN linear response, with a classical Monte Carlo", "program": "The DFT code and UppASD 6.0.2"}, "notes": ["The spins are turned slightly, with all the electrons free to relax, and the energy is mapped on E = −Σ J e·e over pairs of unit vectors, so a positive J favours parallel spins.", "The Curie–Weiss temperature is much rougher than an ordering temperature, and can have the wrong sign where couplings compete.", "A coupling's neighbours are the number of such pairs that an atom of its first site has, on average.", "The values leave out spin–orbit coupling.", "The remaining notes are on the crystal's structure and ground state.", "r²SCAN puts the magnetic metals Cr, Fe and Co too low in energy beside many of their compounds, so one that has been made can seem unstable, most of all where that element is among its competing phases.", "r²SCAN can give a metal moments that are too large, or that the real one lacks, and can choose the wrong order."], "caution": "Some of these results are doubtful; see the notes after them.", "structure": {"cell": {"a": 7.295, "c": 3.291}, "sites": [["Hf", "2a", 0, 0, 0], ["Zr", "4h", 0.1635, 0.6635, 0.5], ["Co", "4g", 0.3686, 0.8686, 0]], "relaxed_in": "r²SCAN", "starting_structure": "a calculated one from the Alexandria database"}, "values": {"neel_temperature_K": 337, "mean_field_temperature_K": 443, "curie_weiss_temperature_K": -25, "model_keeps_the_order": true, "magnon_bandwidth_meV": 376, "fastest_magnon_speed_km_per_s": 100, "slowest_magnon_speed_km_per_s": 66, "mean_spins_with_what_they_induce_μB": {"Co": 0.87}, "chief_couplings": [{"pair": "Co–Co", "distance_Å": 2.71, "neighbours": 1, "spins": "parallel", "J_meV": 8.1}, {"pair": "Co–Co", "distance_Å": 3.29, "neighbours": 2, "spins": "parallel", "J_meV": 24.0}, {"pair": "Co–Co", "distance_Å": 4.04, "neighbours": 4, "spins": "opposed", "J_meV": -7.6}, {"pair": "Co–Co", "distance_Å": 5.21, "neighbours": 8, "spins": "opposed", "J_meV": -2.6}, {"pair": "Co–Co", "distance_Å": 5.71, "neighbours": 2, "spins": "parallel", "J_meV": -4.5}, {"pair": "Co–Co", "distance_Å": 6.59, "neighbours": 2, "spins": "parallel", "J_meV": 6.0}, {"pair": "Co–Co", "distance_Å": 6.59, "neighbours": 4, "spins": "parallel", "J_meV": -2.6}]}, "ground_state": {"method": "r²SCAN", "program": "dft", "energy_above_hull_meV_per_atom": 161, "magnetic_order": "antiferromagnetic"}, "notes_on_the_results": {"notes": ["In this calculation it is a metal.", "All of one atom's couplings add up to: Co +115 meV. In such a sum each counts as positive where it favours this order. The model fades them out between 12 and 24 Å, and each sum is of the faded ones, though the chief couplings are given whole. In the model, parallel spins lie 61 meV per spin above this order, with the structure held.", "In the model this order is stable against every small turn, so no spiral, canting or other order lies lower.", "Moments this small change their size as they turn, which the model leaves out, so the temperatures may be wrong by a factor of two or more.", "The magnons are from linear spin-wave theory without anisotropy. The higher magnons would be broadened by the electrons' spin flips. The model holds these small moments at a fixed size, so its magnons may be far off.", "The response is on a k-mesh of 500 points, with a smearing of 0.1 eV.", "A metal's distant couplings converge slowly. In our test on 142 metals of up to 16 atoms, by the force theorem, a k-mesh 1.5 times as fine, with the couplings faded out by 36 Å, changed the mean-field temperature by a median 1%. It changed those stiffnesses and magnon speeds that we would give as values by a median 3%, and one in ten by over 14%, and it reversed the order's stability against small turns in 9 of the metals."]}, "run_times": {"this_property": ["r²SCAN single point (10 atoms, 80 k-points, spin-polarised, light settings): 12 s on 4 vCPUs (Intel Xeon).", "r²SCAN single point with exchange couplings (10 atoms, 500 k-points, spin-polarised): 5.2 min on 16 vCPUs (Intel Xeon).", "UppASD, classical Heisenberg Monte Carlo temperature scan with the model's ground state and spin waves (4 spins and 2,674 couplings per cell, supercells of some thousands of spins): 4.1 min on 4 vCPUs (AMD EPYC).", "Together these used 1.7 vCPU-hours."]}}